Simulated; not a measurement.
{"formula": "Ag2Nb4O11", "space_group": "Cc", "property": "electric field gradients and quadrupole couplings", "method": {"name": "r²SCAN", "program": "dft", "known_error": "In our tests on 74 crystals, 83 quadrupole couplings of various elements lay typically 10% from the measured ones, and within 25% four times in five, though small ones can be far off."}, "notes": ["The gradients are for atoms at rest. Vzz is the tensor's principal value of largest size. A coupling is the size of eQVzz/h, for the isotope's tabulated quadrupole moment Q (Stone, IAEA, INDC(NDS)-0833, 2021). A site's number counts its element's sites in the structure's order.", "The remaining notes are on the crystal's structure and ground state.", "r²SCAN puts Cu's and Ag's filled d levels too high, so such a compound's gap is typically 0.8 to 1.5 eV too narrow, and can close."], "caution": "Some of these results are doubtful; see the notes after them.", "values": {"sites": {"Ag1": {"Vzz_1e21_V_per_m2": -2.98, "asymmetry": 0.97}, "Ag2": {"Vzz_1e21_V_per_m2": -3.17, "asymmetry": 0.69}, "Nb1": {"Vzz_1e21_V_per_m2": 5.87, "asymmetry": 0.97, "isotope": "93Nb", "quadrupole_coupling_size_MHz": 45.4, "highest_NQR_line_MHz": 6.95}, "Nb2": {"Vzz_1e21_V_per_m2": 12.8, "asymmetry": 0.57, "Vzz_axis": "at 50° to its shortest bond (to O)", "isotope": "93Nb", "quadrupole_coupling_size_MHz": 99.2, "highest_NQR_line_MHz": 16.1}, "Nb3": {"Vzz_1e21_V_per_m2": 6.32, "asymmetry": 0.2, "Vzz_axis": "towards a neighbouring O", "isotope": "93Nb", "quadrupole_coupling_size_MHz": 48.9, "highest_NQR_line_MHz": 8.13}, "Nb4": {"Vzz_1e21_V_per_m2": 13.2, "asymmetry": 0.47, "Vzz_axis": "at 51° to its shortest bond (to O)", "isotope": "93Nb", "quadrupole_coupling_size_MHz": 102, "highest_NQR_line_MHz": 16.7}, "O1": {"Vzz_1e21_V_per_m2": -1.16, "asymmetry": 0.95, "isotope": "17O", "quadrupole_coupling_size_MHz": 0.719, "highest_NQR_line_MHz": 0.192}, "O2": {"Vzz_1e21_V_per_m2": -1.65, "asymmetry": 0.82, "isotope": "17O", "quadrupole_coupling_size_MHz": 1.02, "highest_NQR_line_MHz": 0.277}, "O3": {"Vzz_1e21_V_per_m2": 1.76, "asymmetry": 1.0, "isotope": "17O", "quadrupole_coupling_size_MHz": 1.09, "highest_NQR_line_MHz": 0.288}, "O4": {"Vzz_1e21_V_per_m2": 2.77, "asymmetry": 0.14, "isotope": "17O", "quadrupole_coupling_size_MHz": 1.72, "highest_NQR_line_MHz": 0.512}, "O5": {"Vzz_1e21_V_per_m2": -1.6, "asymmetry": 1.0, "isotope": "17O", "quadrupole_coupling_size_MHz": 0.993, "highest_NQR_line_MHz": 0.263}, "O6": {"Vzz_1e21_V_per_m2": -2.14, "asymmetry": 0.93, "isotope": "17O", "quadrupole_coupling_size_MHz": 1.32, "highest_NQR_line_MHz": 0.355}, "O7": {"Vzz_1e21_V_per_m2": -1.51, "asymmetry": 0.31, "isotope": "17O", "quadrupole_coupling_size_MHz": 0.934, "highest_NQR_line_MHz": 0.275}, "O8": {"Vzz_1e21_V_per_m2": 1.19, "asymmetry": 0.94, "isotope": "17O", "quadrupole_coupling_size_MHz": 0.737, "highest_NQR_line_MHz": 0.197}, "O9": {"Vzz_1e21_V_per_m2": -2.36, "asymmetry": 0.85, "isotope": "17O", "quadrupole_coupling_size_MHz": 1.46, "highest_NQR_line_MHz": 0.396}, "O10": {"Vzz_1e21_V_per_m2": -2.39, "asymmetry": 0.48, "isotope": "17O", "quadrupole_coupling_size_MHz": 1.48, "highest_NQR_line_MHz": 0.427}, "O11": {"Vzz_1e21_V_per_m2": 2.73, "asymmetry": 0.12, "isotope": "17O", "quadrupole_coupling_size_MHz": 1.69, "highest_NQR_line_MHz": 0.505}}}, "structure": {"cell": {"a": 11.048, "b": 6.106, "c": 12.822, "beta": 105.65}, "sites": [["Ag", "4a", 0, 0.2367, 0], ["Ag", "4a", 0.1588, 0.261, 0.4807], ["Nb", "4a", 0.0746, 0.3765, 0.7466], ["Nb", "4a", 0.2464, 0.0732, 0.2343], ["Nb", "4a", 0.3349, 0.2384, 0.9938], ["Nb", "4a", 0.3915, 0.4244, 0.7357], ["O", "4a", -0.0094, 0.3656, 0.5728], ["O", "4a", 0.0692, 0.019, 0.7362], ["O", "4a", 0.1474, 0.3645, 0.8943], ["O", "4a", 0.1831, 0.3617, 0.231], ["O", "4a", 0.2315, 0.087, 0.0744], ["O", "4a", 0.2259, 0.2558, 0.7044], ["O", "4a", 0.3022, 0.0071, 0.3871], ["O", "4a", 0.3385, 0.4896, 0.5774], ["O", "4a", 0.4087, 0.2452, 0.2587], ["O", "4a", 0.3999, 0.4142, 0.8885], ["O", "4a", 0.4534, 0.1353, 0.7358]], "relaxed_in": "r²SCAN", "starting_structure": "a measured one from the Crystallography Open Database"}, "ground_state": {"method": "r²SCAN", "program": "dft", "energy_above_hull_meV_per_atom": 4, "magnetic_order": "none"}, "notes_on_the_results": {"notes": ["By Löwdin's projections, Nb2's d orbitals hold 3.01 electrons, and dxy + dx²−y² − (dxz + dyz)/2 − dz² is +0.05, with z along the axis of Vzz; Nb3's d orbitals hold 3.01 electrons, and dxy + dx²−y² − (dxz + dyz)/2 − dz² is −0.03, with z along the axis of Vzz; Nb4's d orbitals hold 3.01 electrons, and dxy + dx²−y² − (dxz + dyz)/2 − dz² is +0.05, with z along the axis of Vzz. These counts move charge from anions to cations, so they compare only between sites with like neighbours, and to about 0.03 electron. A positive imbalance makes Vzz more positive, but uneven p orbitals, which aren't counted, often outweigh it.", "Where the asymmetry is near 1, Vzz's sign and axis say little."]}, "run_times": {"this_property": ["r²SCAN single point with electric field gradients (34 atoms, 96 k-points): 23 s on 16 vCPUs (AMD EPYC).", "r²SCAN single point (34 atoms, 96 k-points): 36 s on 16 vCPUs (AMD EPYC).", "Together these used 16 vCPU-minutes."]}}